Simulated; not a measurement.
{"formula": "K2Pu3O8(SeO3)2", "space_group": "P-1", "property": "relaxed structure and formation energy", "method": {"name": "r²SCAN", "program": "dft", "known_error": "On compounds of Pa to Cm in our tests, with or without rVV10, it missed over 50 measured formation enthalpies by 0.07 to 0.08 eV per atom and 147 volumes by 2.2% on average."}, "notes": ["The values with spin–orbit coupling rest on a further run, with no atom moved and the spins started along c. All the others leave it out. With Pa to Cm we haven't tested the coupling's effect on the formation energy against measurement, and it can differ much between functionals and between programs.", "The hull is built from a list of measured and predicted phases of these elements, in the same method. Most of those were relaxed by a learned potential and then loosely by DFT, which in a few left the potential's cell as it was.", "In our tests the cohesive energies of Th to Cm missed by up to 1 eV per atom.", "The density takes Pu's mass number as 244.", "A label such as Pu1 counts that element's sites, in the structure's order.", "Our list of phases has no other structure of this formula, so none was compared.", "A partly filled 5f shell has several states in r²SCAN, and a calculation can end in one that is up to 0.1 eV per atom above the lowest, with another gap and another ranking of the magnetic orders.", "The moments on plutonium are the spins alone, without the orbital moment, which opposes the spin and is usually as large or larger. The real moments on plutonium, and their order, may be quite different, or they may vanish.", "Plutonium has no stable isotope, so this crystal is radioactive.", "r²SCAN can choose the wrong magnetic order, or give one to a crystal that really has none."], "caution": "Some of these results are doubtful; see the notes after them.", "structure": {"cell": {"a": 6.958, "b": 6.826, "c": 8.19, "alpha": 105.57, "beta": 101.37, "gamma": 101.65}, "sites": [["K", "2i", 0.2847, 0.6308, 0.1644], ["Pu", "1a", 0, 0, 0], ["Pu", "2i", 0.406, 0.8158, 0.7732], ["Se", "2i", 0.1561, 0.3126, 0.4391], ["O", "2i", 0.0421, 0.7123, 0.7343], ["O", "2i", 0.0633, 0.2206, 0.9255], ["O", "2i", 0.2837, 0.5682, 0.4829], ["O", "2i", 0.3123, 0.9646, 0.0149], ["O", "2i", 0.2771, 0.174, 0.3088], ["O", "2i", 0.3788, 0.0234, 0.6881], ["O", "2i", 0.4279, 0.6017, 0.8528]], "relaxed_in": "r²SCAN", "before_relaxation": {"source": "a guess, made by putting other elements into another crystal's structure, and relaxing or resizing it with learned potentials", "space_group": "P-1", "cell": {"a": 6.921, "b": 7.118, "c": 8.234, "alpha": 107.89, "beta": 101.64, "gamma": 98.5}, "sites": [["K", "2i", 0.3018, 0.6418, 0.1808], ["Pu", "1a", 0, 0, 0], ["Pu", "2i", 0.3969, 0.8204, 0.7698], ["Se", "2i", 0.1626, 0.3221, 0.4544], ["O", "2i", 0.0338, 0.7578, 0.7353], ["O", "2i", 0.0427, 0.2124, 0.9273], ["O", "2i", 0.2317, 0.5716, 0.4821], ["O", "2i", 0.3123, 0.9786, 0.0221], ["O", "2i", 0.3302, 0.2177, 0.3535], ["O", "2i", 0.3701, 0.0215, 0.6868], ["O", "2i", 0.4191, 0.611, 0.8451]]}}, "values": {"formation_energy_eV_per_atom": -2.188, "energy_above_hull_meV_per_atom": 0, "cohesive_energy_eV_per_atom": 4.87, "band_gap_eV": 1.06, "gap_is_direct": false, "least_direct_gap_eV": 1.11, "density_g_per_cm3": 5.6, "volume_Å3_per_atom": 16.84, "magnetic_order": "ferromagnetic", "kind_of_order_is_decided_in_this_method": false, "net_moment_μB_per_formula_unit": 6.0, "formation_energy_with_spin_orbit_eV_per_atom": -2.234, "band_gap_with_spin_orbit_eV": 1.03, "dimensions_of_bonding": 3, "is_polar": false, "nearest_neighbours_Å": {"Se–O": 1.7, "Pu–O": 1.77, "K–O": 2.76}, "neighbours": {"K": "8 O (7 at 2.76 to 2.89 and 1 at 3.31 Å) [2 more O at 3.59 to 3.61 Å]", "Pu1": "8 O (2 at 1.78, 2 at 2.22 and 4 at 2.62 to 2.66 Å, the nearest two 180° apart) [distorted PuO₈ hexagonal bipyramid]", "Pu2": "7 O (2 at 1.77 and 5 at 2.25 to 2.42 Å, the nearest two 178° apart) [distorted PuO₇ pentagonal bipyramid]", "Se": "3 O (2 at 1.70 and 1 at 1.72 Å) [SeO₃ trigonal pyramid]", "O1": "1 Se at 1.72 Å, 2 Pu at 2.42 and 2.62 Å and 1 K at 3.31 Å", "O2 and O7": "1 Pu at 1.77 to 1.78 Å and 2 K at 2.79 to 2.89 Å", "O3": "1 Se at 1.70 Å, 1 Pu at 2.39 Å and 1 K at 2.76 Å", "O4": "3 Pu (1 at 2.22, 1 at 2.25 and 1 at 2.27 Å) and 1 K at 2.85 Å", "O5": "1 Se at 1.70 Å and 2 Pu at 2.42 and 2.66 Å", "O6": "1 Pu at 1.77 Å and 1 K at 2.76 Å"}, "shortest_distances_of_other_pairs_Å": {"K–Se": 3.63, "Pu–Pu": 3.68, "K–Pu": 3.8}, "lowest_mixture_of_other_formulas": [{"formula": "K2SeO4", "space_group": "Pnma", "share_of_atoms": 0.333, "formation_energy_eV_per_atom": -1.55, "structure_is_from": "the Materials Project"}, {"formula": "PuO2(SeO3)", "space_group": "P2_1/m", "share_of_atoms": 0.333, "formation_energy_eV_per_atom": -1.93, "structure_is_by_analogy": true}, {"formula": "PuO2", "space_group": "Fm-3m", "share_of_atoms": 0.286, "formation_energy_eV_per_atom": -3.581, "structure_is_from": "the Materials Project"}, {"formula": "O2", "space_group": "C2/m", "share_of_atoms": 0.048, "formation_energy_eV_per_atom": -0.028, "structure_is_from": "the Materials Project"}], "energy_above_that_mixture_meV_per_atom": -3}, "notes_on_the_results": {"notes": ["DFT reaches this structure both by itself and after a learned potential has taken the relaxation's first steps. No distortion of lower symmetry was looked for, except any that an order of spins or orbitals brings, so the crystal may be unstable against one.", "The crystal's relaxation moved far from the starting structure.", "Through its 8 O, Pu1 shares edges with 4 Pu and 2 Se. Through its 7 O, Pu2 shares edges with 3 Pu, and corners with 3 Se. Through its 3 O, Se shares an edge with 1 Pu, and corners with 3 Pu. That count leaves out K.", "The formation energy is relative to bcc K, distorted δ-Pu (not its usual form, antiferromagnetic in r²SCAN, unlike the real metal), trigonal Se and O₂ molecules.", "The magnetic order is undecided, since the lowest states are too close to rank with confidence.", "The gap depends on the order: in r²SCAN and on the same k-points, another state, with opposed spins and no net moment, has a gap that is 0.06 eV wider.", "The band gap is indirect, from Γ to the zone-boundary point k = (0.5, −0.5, 0.5). Both edges of the gap belong to the majority spin. The least direct gap within one spin lies at Γ. r²SCAN puts the filled 5f levels of plutonium too high and the empty ones too low, so the real gap may be much wider than r²SCAN's, as it was by 1.5 to 2 eV in our tests of three dioxides. Here k is in the reciprocal axes of the conventional cell."]}, "run_times": {"relaxation_and_ground_state": ["The learned potential PET-OMat, first guess at the structure, which DFT may not use (21 atoms): 11 s on 4 vCPUs (Intel Xeon).", "r²SCAN single point, 44 runs (spin-polarised): from 11 s (21 atoms, 24 k-points, light settings) to 8.8 min (84 atoms, 6 k-points, light settings) on 16 vCPUs, summing to 1.7 h.", "r²SCAN single point, 6 runs (21 atoms, 18 k-points, light settings): from 35 s to 3.6 min (spin-polarised) on 4 vCPUs (Intel Xeon), summing to 11 min.", "r²SCAN relaxation, 3 runs (21 atoms, spin-polarised): from 95 s (18 k-points, 2 steps) to 21 min (60 k-points, 14 steps) on 16 vCPUs (Intel Xeon), summing to 27 min.", "r²SCAN single point with band energies, 3 runs (21 atoms, spin-polarised): from 37 s (18 k-points, bands at 15 k-points) to 4.3 min (120 k-points, bands at 124 k-points) on 16 vCPUs (Intel Xeon), summing to 9.1 min.", "r²SCAN+SOC single point with band energies (21 atoms, 18 k-points, bands at 15 k-points): 14 min on 16 vCPUs (Intel Xeon).", "Together these used 41 vCPU-hours."]}}